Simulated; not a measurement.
{"material": "amorphous Si₅₉Mg₃₃Al₈ oxide", "nominal_atomic_percent": {"Al": 3.04, "Mg": 12.55, "O": 61.98, "Si": 22.43}, "how_its_cells_were_made": "The learned potential PET-MAD-S 1.6 cooled 6 melts of about 100 atoms (starting temperature 3500 to 4200 K) at 77 to 92 K/ps, with its pressure corrected to DFT's, to 45% of their starting temperature, and then to 300 K in a few ps. VASP, in r²SCAN+rVV10 without spin, then relaxed each glass's atoms and volume at 0 K. Springs kept the hot anions from pairing. So fast a quench leaves more disorder than a real glass has, and the composition may really crystallise or unmix.", "cell": "Number 3 of 6. One cell's values scatter about the glass's.", "atoms_in_the_cell": {"Al": 4, "Mg": 12, "O": 62, "Si": 22}, "structure": {"method": "A learned potential's quench, last relaxed in r²SCAN+rVV10 by our DFT code.", "cubic_cell_side_angstrom": 10.684, "positions_angstrom": {"Al": [[6.99, 7.81, 2.77], [3.74, 7.63, 8.89], [2.77, 7.58, 6.09], [2.1, 0.74, 1.01]], "Mg": [[5.73, 2.06, 9.95], [3.25, 9.32, 3.23], [6.03, 10.59, 2.69], [6.91, 1.07, 5.79], [1.01, 0.8, 8.37], [0.78, 5.88, 6.54], [9.32, 1.15, 0.06], [9.29, 10.01, 8.17], [8.24, 7.17, 5.86], [6.66, 4.88, 1.82], [8.28, 4.12, 10.01], [4.31, 7.28, 1.31]], "O": [[1.49, 10.32, 2.21], [4.19, 0.44, 3.48], [8.35, 7.15, 3.68], [7.88, 7.55, 10.1], [3.89, 8.52, 5.12], [8.88, 2.22, 2.23], [4.15, 3.11, 4.1], [2.03, 3.9, 0.26], [8.5, 2.49, 4.93], [2.54, 4.88, 2.73], [4.99, 5.1, 5.59], [10.34, 4.39, 6.73], [1.6, 9.8, 4.66], [0.49, 9.67, 8.84], [10.45, 7.2, 9.2], [4.12, 3.93, 9.07], [10.28, 8.77, 3.29], [4.54, 6.5, 10.04], [0.82, 1.53, 0.11], [5.97, 5.54, 8.09], [5.96, 6.64, 2.05], [7.92, 5.04, 5.9], [5.62, 0.87, 0.9], [2.27, 7.85, 9.74], [9.84, 1.28, 8.79], [0.4, 6.38, 3.01], [1.48, 7.82, 7.22], [6.18, 8.88, 3.96], [2.09, 1.61, 4.62], [10.14, 7.04, 5.42], [8.57, 5.61, 8.45], [7.46, 0.52, 3.86], [5.88, 9.35, 10.19], [9.31, 4.49, 3.72], [10.17, 0.63, 3.76], [3.4, 3.27, 6.62], [3.95, 6.84, 7.24], [5.03, 1.01, 8.48], [2.14, 6.35, 4.99], [7.89, 0.6, 7.39], [4.16, 9.15, 8.2], [10.17, 3.64, 9.99], [1.81, 2.66, 8.7], [3.08, 0.26, 6.71], [0.34, 3.54, 2.14], [2.04, 5.19, 7.91], [8.54, 10.08, 10.15], [2.65, 2.22, 2.14], [6.18, 7.43, 6.1], [6.19, 4.35, 10.51], [8.59, 8.16, 7.59], [2.85, 7.44, 2.66], [3.31, 0.12, 10.64], [5.92, 2.63, 6.02], [0.49, 0.6, 6.54], [7.7, 2.08, 9.86], [5.59, 10.16, 6.26], [6.75, 4.08, 3.57], [7.4, 9.08, 1.63], [4.52, 9.24, 1.65], [8.14, 3.26, 7.78], [8.54, 4.63, 1.21]], "Si": [[7.44, 9.05, 10.68], [1.99, 6.29, 3.36], [5.45, 8.78, 5.38], [4.67, 3.48, 5.61], [4.48, 10.57, 7.53], [5.19, 5.1, 9.48], [8.76, 1.42, 3.69], [1.8, 0.43, 5.72], [1.02, 8.17, 8.79], [9.44, 3.83, 2.25], [1.89, 3.72, 1.85], [0.47, 10.08, 3.46], [8.37, 1.77, 8.37], [8.88, 4.55, 7.2], [7.97, 4.04, 4.55], [3.36, 1.8, 3.66], [8.87, 7.19, 8.85], [5.33, 6.14, 6.74], [0.92, 3.06, 10.05], [9.98, 7.26, 3.84], [2.81, 3.84, 8.02], [4.79, 10.26, 0.39]]}}, "density": {"method": "The volume that VASP's r²SCAN+rVV10 gave after the learned potential's quench.", "known_error": "It was 4% from the measured density (root mean square) in 45 oxide glasses and dense films.", "g_per_cm3": 2.74}, "thermal_conductivity": {"method": "Calculated by the harmonic theory of Allen and Feldman, in r²SCAN+rVV10 without spin, by our plane-wave PAW DFT code. That relaxed the cell's atoms again at its volume, to 0.003 eV/Å, and found its force constants by perturbation theory, at 500 eV and Γ. They were interpolated to 4×4×4 wavevectors, with the long-ranged forces of the Born charges. A mode's diffusivity sums its couplings to the others by the heat flux, and we gave that sum's delta function a Gaussian's standard deviation of 1.4 meV, which is four spacings of the lower half of the modes. The modes have Bose–Einstein statistics, and the structure is frozen at every temperature. Anharmonicity, the long free paths of sound waves, any electrons' heat and a film's interfaces are left out.", "known_error": "It usually reads low, and it failed its check on films. For about 55 bulk oxide glasses at room temperature, it gave a median 0.8 of the measured value, and 0.65 to 1.1 for eight in ten. About a quarter of those were measured as diffusivities, which we multiplied by our own heat capacities. For 19 oxide and nitride films the median was 0.8 too, but that range was 0.5 to 1.6, and it predicted the changes between one laboratory's films no better than assuming none. In–Zn and In–Ga–Zn oxides read 0.45 to 0.75, and no oxide of Hf or Zr could be checked. Other temperatures are nearly unchecked, and the cold values can be much lower still, as Si₃N₄'s was at 100 K.", "at_300_k_w_per_m_k": 1.0, "along_x_y_and_z_at_300_k_w_per_m_k": [1.03, 1.04, 0.927], "by_temperature_w_per_m_k": {"100 K": 0.464, "150 K": 0.675, "200 K": 0.822, "250 K": 0.925, "300 K": 1.0, "400 K": 1.1, "500 K": 1.16, "600 K": 1.2}}, "dielectric_response": {"method": "Perturbation theory in r²SCAN+rVV10 by our DFT code, on a shifted 2×2×2 mesh, with the ions' part from the harmonic modes at Γ. One soft mode can dominate that part in a cell.", "known_error": "These weren't themselves checked against measurements. In 356 oxide cells both constants were a median 2% above those of a method in VASP, whose static constant erred by about 25% against measured oxides. That one was 1.6 to 1.8 times too high for five of nine films with much La or Zr, and only 0.4 to 0.6 of the four highest measured constants, those of Nb₂O₅, SrTa₂O₆, LaLuO₃ and a bismuth borate.", "electronic_dielectric_constant": 2.52, "static_dielectric_constant": 6.33, "mean_born_charges_e": {"Al": 2.72, "Mg": 2.05, "O": -1.68, "Si": 3.13}}, "run_times": ["r²SCAN+rVV10 relaxation, perturbation theory with a field and Allen–Feldman sums in our DFT code (100 atoms): 437 s on 16 vCPUs (AMD EPYC)."]}